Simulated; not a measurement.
{"formula": "Sr3LaIr8", "space_group": "R3m", "property": "Mössbauer parameters", "of": {"nucleus": "193Ir"}, "method": {"name": "r²SCAN", "program": "dft", "known_error": "These runs use the DFT code's usual PAW data, as the ground state did."}, "notes": ["The hyperfine field rests on the calculated magnetic order, leaves out its orbital and dipolar parts, which can be as large, and isn't given as a value. It has hardly been tested at this nucleus, and may be several times off.", "Spin–orbit coupling is left out, which can move the gradients at and beside Ir. In our tests it moved some heavy elements' by next to nothing, and Bi's in Bi₂Se₃ by over half.", "The gradients are those of the magnetic state, whose order, uneven filling of the orbitals or slight distortion can give a site a gradient or an asymmetry that the structure's symmetry forbids."], "caution": "The crystal's structure or ground state is in some doubt; see the notes after the results.", "structure": {"cell": {"a": 5.447, "c": 26.67}, "sites": [["Sr", "3a", 0, 0, 0], ["Sr", "3a", 0, 0, 0.1238], ["Sr", "3a", 0, 0, 0.4972], ["La", "3a", 0, 0, 0.6234], ["Ir", "3a", 0, 0, 0.3113], ["Ir", "3a", 0, 0, 0.8112], ["Ir", "9b", 0.1663, 0.8337, 0.895], ["Ir", "9b", 0.1673, 0.8327, 0.3939]], "relaxed_in": "r²SCAN", "starting_structure": "a calculated one from the Alexandria database"}, "values": {"sites": {"Ir1": {"isomer_shift_mm_per_s": 1.22, "quadrupole_splitting_mm_per_s": -3.26, "Vzz_1e21_V_per_m2": -21.1, "asymmetry": 0, "Vzz_axis": "along c", "contact_hyperfine_field_T": null}, "Ir2": {"isomer_shift_mm_per_s": 1.18, "quadrupole_splitting_mm_per_s": -2.96, "Vzz_1e21_V_per_m2": -19.2, "asymmetry": 0, "Vzz_axis": "along c", "contact_hyperfine_field_T": null}, "Ir3": {"isomer_shift_mm_per_s": 1.18, "quadrupole_splitting_mm_per_s": -3.27, "Vzz_1e21_V_per_m2": -21.2, "asymmetry": 0.07, "Vzz_axis": "at 35° to its shortest bond (to Ir)", "contact_hyperfine_field_T": null}, "Ir4": {"isomer_shift_mm_per_s": 1.22, "quadrupole_splitting_mm_per_s": -3.02, "Vzz_1e21_V_per_m2": -19.5, "asymmetry": 0.09, "Vzz_axis": "at 34° to its shortest bond (to Ir)", "contact_hyperfine_field_T": null}}, "mean_isomer_shift_mm_per_s": 1.2}, "ground_state": {"method": "r²SCAN", "program": "dft", "energy_above_hull_meV_per_atom": 31, "magnetic_order": "ferromagnetic"}, "notes_on_the_results": {"notes": ["The parameters are for atoms at rest. Velocities are for the γ ray of 73 keV. The splitting has the sign of eQVzz, for the ground level's tabulated quadrupole moment Q of +751 mb (Stone, IAEA, INDC(NDS)-0833, 2021). A site's number counts its element's sites in the structure's order.", "At Ir1 the calculation gives a contact hyperfine field of −9.8 T, counted as positive along the crystal's net spin moment.", "At Ir2 the calculation gives a contact hyperfine field of −9.5 T, counted as positive along the crystal's net spin moment.", "At Ir3 the calculation gives a contact hyperfine field of −9.5 T, counted as positive along the crystal's net spin moment.", "At Ir4 the calculation gives a contact hyperfine field of −9.8 T, counted as positive along the crystal's net spin moment.", "By Löwdin's projections in the DFT code, Ir1's d orbitals hold 7.95 electrons, and dxy + dx²−y² − (dxz + dyz)/2 − dz² is +0.32, with z along the axis of Vzz; Ir3's d orbitals hold 7.97 electrons, and dxy + dx²−y² − (dxz + dyz)/2 − dz² is +0.33, with z along the axis of Vzz; Ir4's d orbitals hold 7.97 electrons, and dxy + dx²−y² − (dxz + dyz)/2 − dz² is +0.35, with z along the axis of Vzz. These counts move charge from anions to cations, so they compare only between sites with like neighbours, and to about 0.03 electron. A positive imbalance makes Vzz more positive, but uneven p orbitals, which aren't counted, often outweigh it.", "The isomer shift is against Ir metal, from the density at the nucleus by a straight line that is fitted to the measured shifts of 7 sites. So few sites make the known error itself unsure, and five of them are complex ions, which we calculated in salts of our own choice.", "The remaining notes are on the crystal's structure and ground state.", "DFT often gives a metal weak moments that the real one lacks, so this one's may not be real.", "Spin–orbit coupling takes the ground state's density of states at the Fermi level from 0.72 to 0.97 per eV per atom. So large a change may come from a sharp peak, and is then unreliable.", "Spin–orbit coupling takes the ground state's largest spin moment from 0.21 to 0.07 μB."]}, "run_times": {"this_property": ["r²SCAN single point with electric field gradients (12 atoms, 864 k-points, spin-polarised): 1.7 min on 16 vCPUs (Intel Xeon).", "r²SCAN single point with electric field gradients on a coarser k-mesh as a check (12 atoms, 500 k-points, spin-polarised): 4.9 min on 4 vCPUs (Intel Xeon).", "r²SCAN single point (12 atoms, 500 k-points, spin-polarised): 72 s on 16 vCPUs (AMD EPYC).", "Together these used 66 vCPU-minutes."]}}